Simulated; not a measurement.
{"formula": "Ca2Ni4PtGe3", "space_group": "P-4m2", "property": "relaxed structure and formation energy", "method": {"name": "r²SCAN", "program": "dft", "known_error": "On alloys and other crystals with few anions or none in our tests, it missed measured formation enthalpies by 0.05 eV per atom and volumes by 1.5% on average. Its competing phases and elements may have used any of our builds. Put on one zero, their energies agreed within 0.13 meV per atom in nine of ten, but about one magnetic run in fifty ended in another state."}, "notes": ["A learned potential took the relaxation's first steps, and DFT finished it. No distortion of lower symmetry was looked for, except any that an order of spins or orbitals brings, so the crystal may be unstable against one.", "The values with spin–orbit coupling rest on a further run, with no atom moved. All the others leave it out.", "The hull is built from a list of measured and predicted phases of these elements, in the same method. Most of those were relaxed by a learned potential and then loosely by DFT, which in a few left the potential's cell as it was.", "In our tests the cohesive energies of 22 transition metals missed by 0.4 eV per atom on average, and a compound carries its elements' errors in proportion.", "The states at the Fermi level are averaged over about 0.1 eV.", "A label such as Ni1 counts that element's sites, in the structure's order.", "The formation energy is relative to fcc Ca, ferromagnetic fcc Ni, fcc Pt and diamond Ge.", "Our list of phases has no other structure of this formula, so none was compared."], "values": {"formation_energy_eV_per_atom": -0.505, "energy_above_hull_meV_per_atom": 89, "cohesive_energy_eV_per_atom": 4.51, "band_gap_eV": 0.0, "states_at_fermi_level_per_eV_per_atom": 0.76, "unenhanced_sommerfeld_coefficient_mJ_per_K2_per_mol_of_atoms": 1.78, "density_g_per_cm3": 7.46, "volume_Å3_per_atom": 16.2, "magnetic_order": "none", "formation_energy_with_spin_orbit_eV_per_atom": -0.5, "band_gap_with_spin_orbit_eV": 0.0, "states_at_fermi_level_with_spin_orbit_per_eV_per_atom": 0.76, "dimensions_of_bonding": 3, "is_polar": false, "nearest_neighbours_Å": {"Ni–Ge": 2.33, "Ni–Pt": 2.46, "Ca–Ni": 3.06}, "neighbours": {"Ca": "8 Ni (4 at 3.06 and 4 at 3.20 Å), 6 Ge (4 at 3.13 and 2 at 3.19 Å) and 2 Pt at 3.19 Å [1 more Ge at 3.69 Å]", "Ni1 and Ni2": "4 Ge at 2.36 Å, 4 Ni at 2.86 Å and 4 Ca at 3.20 Å", "Ni3": "3 Ge (1 at 2.33 and 2 at 2.46 Å), 2 Pt at 2.46 Å and 4 Ca at 3.06 Å", "Pt": "4 Ni at 2.46 Å, 4 Ge at 2.86 Å and 4 Ca at 3.19 Å [distorted cuboctahedron]", "Ge1": "4 Ni at 2.46 Å, 4 Pt at 2.86 Å and 4 Ca at 3.19 Å [distorted cuboctahedron]", "Ge2": "5 Ni (1 at 2.33 and 4 at 2.36 Å) and 4 Ca at 3.13 Å [1 more Ca at 3.69 Å]"}, "shortest_distances_of_other_pairs_Å": {"Ge–Ge": 3.76}, "lowest_mixture_of_other_formulas": [{"formula": "CaNi5Ge3", "space_group": "Cmcm", "share_of_atoms": 0.375, "formation_energy_eV_per_atom": -0.425, "structure_is_from": "Alexandria"}, {"formula": "Ca4Pt4Ge3", "space_group": "C2/c", "share_of_atoms": 0.275, "formation_energy_eV_per_atom": -1.022, "structure_is_by_analogy": true}, {"formula": "Ca5Ni17Ge8", "space_group": "Amm2", "share_of_atoms": 0.25, "formation_energy_eV_per_atom": -0.421, "structure_is_from": "the Materials Project"}, {"formula": "CaNi3Ge2", "space_group": "P6_3/mmc", "share_of_atoms": 0.1, "formation_energy_eV_per_atom": -0.478, "structure_is_by_analogy": true}], "energy_above_that_mixture_meV_per_atom": 89}, "structure": {"cell": {"a": 4.05, "c": 9.879}, "sites": [["Ca", "2g", 0, 0.5, 0.2502], ["Ni", "1a", 0, 0, 0], ["Ni", "1b", 0.5, 0.5, 0], ["Ni", "2g", 0, 0.5, 0.6412], ["Pt", "1c", 0.5, 0.5, 0.5], ["Ge", "1d", 0, 0, 0.5], ["Ge", "2g", 0, 0.5, 0.8766]], "relaxed_in": "r²SCAN", "before_relaxation": {"source": "a calculated one from the Alexandria database", "space_group": "P-4m2", "cell": {"a": 4.089, "c": 9.984}, "sites": [["Ca", "2g", 0, 0.5, 0.2495], ["Ni", "1a", 0, 0, 0], ["Ni", "1b", 0.5, 0.5, 0], ["Ni", "2g", 0, 0.5, 0.6422], ["Pt", "1c", 0.5, 0.5, 0.5], ["Ge", "1d", 0, 0, 0.5], ["Ge", "2g", 0, 0.5, 0.877]]}}, "notes_on_the_results": {"notes": ["No lower state came from starting with parallel or opposed spins."]}, "run_times": {"relaxation_and_ground_state": ["The learned potential PET-OMat, first guess at the structure, which DFT may not use (10 atoms): 9 s on 4 vCPUs (Intel Xeon).", "r²SCAN single point, 11 runs: from 21 s (10 atoms, 196 k-points, light settings) to 86 s (20 atoms, 98 k-points, spin-polarised, light settings) on 4 vCPUs (Intel Xeon), summing to 8.6 min.", "r²SCAN single point (20 atoms, 108 k-points, spin-polarised, light settings): 69 s on 16 vCPUs (Intel Xeon).", "r²SCAN relaxation (10 atoms, 256 k-points, 5 steps): 15 s on 16 vCPUs (Intel Xeon).", "r²SCAN single point with band energies (10 atoms, 294 k-points, bands at 148 k-points): 9 s on 16 vCPUs (AMD EPYC).", "r²SCAN single point with density of states (10 atoms, 147 k-points, 1,176-point k-mesh for the density of states): 69 s on 4 vCPUs (Intel Xeon).", "r²SCAN+SOC single point with density of states (10 atoms, 147 k-points, 1,176-point k-mesh for the density of states): 31 s on 16 vCPUs (AMD EPYC).", "Together these used 72 vCPU-minutes."]}}